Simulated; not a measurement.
{"formula": "CuInHfTe2Se", "space_group": "Cmcm", "property": "refractive index and optical absorption", "method": {"name": "r²SCAN with spin–orbit coupling, by independent particles, with the shift that would give HSE06's gap without the coupling, and without excitons, local fields or phonons", "program": "dft"}, "notes": ["Optical spectrum by independent particles, in the DFT code with r²SCAN and spin–orbit coupling, on the structure that r²SCAN+rVV10 relaxed, without excitons, local fields or phonons. Each transition is smeared by 0.1 eV, which limits how well an onset is placed.", "The remaining notes are on the crystal's structure and ground state.", "The ground state's two gaps alone don't show whether spin–orbit coupling has inverted the bands.", "r²SCAN+rVV10 puts Cu's and Ag's filled d levels too high, so such a compound's gap is typically 0.6 to 1.1 eV too narrow, and can close."], "caution": "Some of these results are doubtful; see the notes after them.", "structure": {"cell": {"a": 3.976, "b": 14.861, "c": 10.218}, "sites": [["Cu", "4c", 0, 0.4693, 0.25], ["In", "4c", 0, 0.7329, 0.25], ["Hf", "4a", 0, 0, 0], ["Te", "8f", 0, 0.363, 0.0514], ["Se", "4c", 0, 0.0638, 0.25]], "relaxed_in": "r²SCAN+rVV10", "starting_structure": "a calculated one from the Open Quantum Materials Database"}, "values": {"refractive_index_at_589_nm": null, "onset_of_direct_absorption_at_1_per_μm_eV": null}, "ground_state": {"method": "r²SCAN+rVV10", "program": "dft", "energy_above_hull_meV_per_atom": 87, "magnetic_order": "none"}, "notes_on_the_results": {"notes": ["Since the unshifted direct gap with the coupling is so narrow, none of the figures in these notes is given as a value.", "Every transition is moved up by 0.28 eV, which without the coupling would make the least direct gap 0.47 eV, as in HSE06. The coupling narrows r²SCAN's least direct gap by 0.06 eV, to 0.14 eV, which the shift makes 0.42 eV. It narrows r²SCAN's band gap by 0.06 eV, and the same change turns the 0.47 eV in HSE06 into 0.42 eV.", "Averaged over polarisations, absorption reaches 1 per μm (10⁴ cm⁻¹) at 0.54 eV, which is 0.12 eV above the band gap of 0.42 eV, and 10 per μm at 0.87 eV. At 589 nm (2.10 eV) it is 33 per μm.", "Some polarisation reaches 1 per μm at 0.42 eV, and at 0.63 eV all of them do, a spread of 0.21 eV. By axis, it is first reached at 0.52 eV along a, 0.59 eV along b and 0.42 eV along c. In between, the strongest absorption falls back to 0.98 per μm, at 0.52 eV.", "Up to 7 eV, the mean ε₂, smoothed by 0.1 eV, has peaks of 10 at 1.0 eV and 18 at 3.0 eV.", "With the ions held, the mean permittivity is 19.19 in the static limit, for a long-wave index of 4.38 and a birefringence of 0.687. At 589 nm the mean refractive index is 4.58 (4.34 along a, 4.57 along b and 4.81 along c), with a birefringence of 0.472. That photon's energy lies above the direct gap, so the index there is the real part of a complex one, and can change fast with the wavelength. The mean index doesn't rise from 656 nm to 486, where it is 4.60 and 3.91, so it has no Abbe number.", "Sunlight (AM1.5G) offers 66.8 mA/cm² above the band gap of 0.42 eV, of which a film 500 nm thick on a mirror, with no reflection at its front, absorbs 65.2. With only the radiative loss of a perfect absorber with that gap, the film's efficiency would be 10.3%.", "Without the coupling, by the same functional and shift, absorption would reach 1 per μm at 0.67 eV, which is 0.20 eV above its band gap of 0.47 eV; the spread between polarisations would be 0.21 eV; at 589 nm the absorption would be 30 per μm and the index 4.77; the film's efficiency would be 12.5%.", "The shift exceeds the unshifted direct gap with the coupling, so the strength of the absorption near the edge is uncertain. With the coupling the unshifted direct gap is under 0.15 eV. In this sum one k-point at so narrow a gap stands for its whole cell of the mesh, or is missed, so the absorption near the edge and the permittivity can be out several times over."], "on_the_method": {"known_error": "Our tests don't cover a spectrum that fails its checks."}}, "run_times": {"this_property": ["r²SCAN single point, 2 runs (12 atoms): 9 s (48 k-points) and 18 s (144 k-points) on 4 vCPUs (AMD EPYC).", "r²SCAN single point with band energies (12 atoms, 96 k-points, bands at 99 k-points): 21 s on 16 vCPUs (AMD EPYC).", "r²SCAN single point with band energies (12 atoms, 96 k-points, bands at 18 k-points): 25 s on 4 vCPUs (AMD EPYC).", "HSE06 single point with band energies, 2 runs (12 atoms, 81 k-points): 44 s (bands at 5 k-points) and 61 s (bands at 6 k-points) on 16 vCPUs (AMD EPYC).", "HSE06 single point (12 atoms, 81 k-points): 36 s on 16 vCPUs (AMD EPYC).", "r²SCAN+SOC single point with band energies (12 atoms, 81 k-points, with a search for the band edges over many further k-points): 23 s on 16 vCPUs (AMD EPYC).", "r²SCAN+SOC ground state and band symmetries (12 atoms, 256 k-points): 4.6 min on 16 vCPUs (AMD EPYC).", "r²SCAN+SOC single point with independent-particle optics (12 atoms, 192 k-points, 1,536-point k-mesh for the optics, 344 bands): 18 min on 16 vCPUs (AMD EPYC).", "r²SCAN single point with independent-particle optics (12 atoms, 192 k-points, 1,536-point k-mesh for the optics, 172 bands): 99 s on 16 vCPUs (AMD EPYC).", "r²SCAN single point with independent-particle optics (12 atoms, 120 k-points, 60-point k-mesh for the optics, 172 bands, k·p interpolation between the k-points): 68 s on 4 vCPUs (AMD EPYC).", "Together these used 7.5 vCPU-hours."]}}